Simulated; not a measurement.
{"formula": "SrY2Zn6", "space_group": "P6/mmm", "property": "electric field gradients and quadrupole couplings", "method": {"name": "r²SCAN", "program": "dft", "known_error": "In our tests on 74 crystals, 83 quadrupole couplings of various elements lay typically 10% from the measured ones, and within 25% four times in five, though small ones can be far off."}, "notes": ["The gradients are for atoms at rest. Vzz is the tensor's principal value of largest size. A coupling is the size of eQVzz/h, for the isotope's tabulated quadrupole moment Q (Stone, IAEA, INDC(NDS)-0833, 2021)."], "caution": "Some of these results are doubtful; see the notes after them.", "values": {"sites": {"Sr": {"Vzz_1e21_V_per_m2": null}, "Y": {"Vzz_1e21_V_per_m2": -2.93, "asymmetry": 0.0}, "Zn": {"Vzz_1e21_V_per_m2": 7.83, "asymmetry": 0.17, "Vzz_axis": "along c", "isotope": "67Zn", "quadrupole_coupling_size_MHz": 23.1, "highest_NQR_line_MHz": 6.89}}}, "structure": {"cell": {"a": 7.748, "c": 3.674}, "sites": [["Sr", "1a", 0, 0, 0], ["Y", "2c", "1/3", "2/3", 0], ["Zn", "6k", 0.339, 0, 0.5]], "relaxed_in": "r²SCAN", "starting_structure": "a calculated one from the Alexandria database"}, "ground_state": {"method": "r²SCAN", "program": "dft", "energy_above_hull_meV_per_atom": 65, "magnetic_order": "none"}, "notes_on_the_results": {"notes": ["In 10²¹ V/m², Vzz comes out as +0.08 (asymmetry 0.00) at Sr. That isn't given as a value, since it changes much with the k-points.", "At Y, a coarser mesh of k-points may change the gradient by up to a quarter, or by 0.04 × 10²¹ V/m² where it is small."]}, "run_times": {"this_property": ["r²SCAN single point with electric field gradients (9 atoms, 2,662 k-points): 14 s on 16 vCPUs (AMD EPYC).", "r²SCAN single point with electric field gradients (9 atoms, 1,377 k-points): 26 s on 4 vCPUs (AMD EPYC).", "Together these used 5.5 vCPU-minutes."]}}